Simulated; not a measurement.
{"material": "amorphous SiO₂/largely crystalline HfO₂ with an oxide layer of 50% Ce and 50% W", "family": "dipole layers between amorphous silica and largely crystalline hafnia", "design": {"dopant": "Ce", "codopant": "W", "share": 50}, "added_cations_1e14_per_cm2": {"Ce": 3.63, "W": 3.63}, "method": "Learned potentials made this structure. NEP89 quenched the two films, and PET-MAD relaxed them, and then, with every mass set to 25 u, melted the middle of the stack at 5000 K, held it at 3200 K for 4.5 ps, cooled it to 1400 K in 9 ps and then to 100 K, and relaxed it. r²SCAN at 500 eV (PAW, Γ point, dipole correction) then relaxed it for up to 12 steps, towards 0.12 eV/Å. Atoms tagged 0 stayed where the potentials put them, and those tagged 2 moved as one body. The undoped stacks' and crystalline oxides' values were calculated beforehand in the DFT code, with the same PAW files. A threshold shift is the vacuum step of a blank, which is the same stack with a layer of HfO₂, less this stack's.", "check_against_measurements": "This method missed its check: for six elements, differences between mean shifts were 0.32 V off, where 0.25 was allowed and predicting no change gives 0.44. That supports a large change's direction, and not its size. The other quantities are unchecked. No measured shift was compared for Ce. No measured shift was compared for W.", "limits": "There is no silicon channel, gate metal or fixed charge, and the layer was put at the interface by hand. The potentials have no explicit long-range electrostatics. PET-MAD's energies favour large dipoles more than r²SCAN's do, so it probably exaggerates differences between layers. The slab's free faces can set its gap. The melt's height is fixed by an assumed volume for each oxide, which the added thickness mostly repeats.", "note": "This is one small glass. Its step scatters from glass to glass by 0.6 to 1.2 V, depending on the layer, so only the mean of many is a prediction. A state's shares are as the DFT code divides it among the atoms, and another division would give other shares.", "zero_of_the_shifts": "The blank only adds HfO₂ to HfO₂, which should shift nothing, yet its vacuum step lies 0.26 ± 0.05 V from that of the stack with no layer, for an unknown cause. So the zero of these shifts is unsure by about that much, and those from the blank were mostly more negative than the measured ones.", "threshold_shift_of_all_cells_V": {"mean": -0.465, "standard_error": 0.059, "cells": 124, "mean_from_the_stack_with_no_layer": -0.196}, "r2SCAN": {"vacuum_step_hafnia_less_silica_eV": -0.784, "slab_gap_eV": 0.637, "highest_filled_state_shares": {"O": 0.94, "Si": 0.0, "Hf": 0.06, "W": 0.0, "Ce": 0.0}, "lowest_empty_state_shares": {"O": 0.03, "Si": 0.0, "Hf": 0.0, "W": 0.0, "Ce": 0.96}, "threshold_shift_V": -0.736, "largest_force_left_eV_per_angstrom": 0.108, "dopants": {"Ce": {"effective_coordination_number": 5.02, "oxygen_bond_angstrom": 2.231, "share_of_its_oxygens_on_Si": 0.47, "share_of_its_oxygens_on_Hf": 0.21}, "W": {"effective_coordination_number": 4.28, "oxygen_bond_angstrom": 1.824, "share_of_its_oxygens_on_Si": 0.21, "share_of_its_oxygens_on_Hf": 0.37}}, "Si_O_Si_bridges": 42, "oxygens_on_one_Si": 12, "O_O_bonds": 0}, "structure_from_the_learned_potentials": {"cell_angstrom": [10.5, 10.5, 30.0], "elements": "O Si O Si O O O Si O O Si Si O O Si Si O Si O Si O O O O O O Si O O Si Si O Si O O O O O O O O O Si O Si Si Si Si O O O O O O O O Si Si O O O O Si Si O O Si O O O O Si O O Hf O Hf O O O O O O O Hf Hf O Hf O O O O O O O O O O O Hf O Hf O O O Hf Hf O Hf O Hf O O O O Hf O O O O O Hf Hf Hf O Hf O Hf O O O O O Hf Hf O Hf Hf Hf O Hf O Hf O O O W Ce Ce O O O O O W O Ce O O O O O W W O O O O Ce O O O", "tags": "1001101011100111000101100011100111001000000110010111100010001011001111101211211111111112221221112222222121112221222121212221111122212112222111221111111111111111111111111111", "positions_angstrom": [[5.192, 9.689, 12.824], [8.084, 5.656, 6.518], [2.458, 1.23, 7.715], [2.306, 1.679, 10.944], [4.048, 6.197, 9.9], [4.621, 7.228, 5.423], [2.498, 2.823, 9.799], [8.967, 0.831, 7.103], [1.04, 4.142, 13.998], [6.175, 8.091, 10.434], [7.715, 3.058, 15.927], [7.81, 8.662, 6.72], [7.625, 8.585, 8.353], [8.321, 6.644, 10.585], [3.081, 6.376, 11.238], [6.683, 9.289, 9.493], [8.011, 5.58, 8.147], [2.859, 3.557, 5.685], [8.404, 7.239, 6.191], [2.268, 3.904, 12.965], [5.014, 1.647, 7.161], [9.455, 4.444, 10.084], [1.153, 0.727, 10.374], [6.356, 9.006, 6.088], [0.539, 3.223, 7.883], [4.599, 8.04, 7.887], [4.728, 0.699, 12.625], [7.399, 10.354, 10.552], [5.197, 5.81, 14.892], [5.016, 5.669, 5.837], [3.93, 6.607, 8.313], [9.778, 9.537, 10.714], [1.243, 7.394, 9.15], [7.697, 1.549, 16.581], [9.648, 1.973, 6.154], [4.716, 5.544, 7.415], [3.783, 7.016, 12.52], [10.43, 6.488, 8.871], [6.643, 5.344, 5.753], [5.637, 10.237, 8.676], [2.336, 6.854, 8.071], [2.965, 3.714, 7.297], [6.07, 1.26, 8.308], [4.183, 1.241, 14.014], [7.232, 7.421, 11.492], [10.417, 3.417, 6.364], [4.815, 8.59, 6.357], [8.729, 3.659, 11.258], [9.85, 0.458, 8.397], [9.122, 0.475, 12.846], [5.98, 1.699, 12.188], [1.75, 2.443, 12.3], [1.788, 7.181, 10.659], [3.967, 4.629, 5.09], [7.546, 1.38, 7.661], [0.984, 8.976, 8.962], [8.583, 9.963, 11.709], [3.644, 0.997, 6.572], [3.87, 9.921, 6.142], [9.304, 4.615, 6.134], [2.502, 4.912, 11.737], [1.226, 3.705, 5.382], [9.038, 5.853, 9.381], [6.802, 2.268, 10.941], [8.76, 9.914, 6.315], [3.258, 1.998, 5.326], [0.177, 10.215, 9.572], [3.636, 0.895, 11.393], [5.969, 2.238, 9.578], [8.44, 2.111, 10.801], [8.094, 9.864, 17.539], [2.073, 2.758, 8.249], [8.323, 7.711, 21.228], [3.13, 9.082, 23.088], [9.476, 0.806, 17.364], [10.031, 7.791, 19.317], [1.377, 7.967, 23.373], [1.298, 7.648, 21.27], [8.37, 2.521, 21.154], [9.474, 5.26, 18.651], [1.395, 0.003, 20.815], [3.672, 4.818, 20.23], [1.302, 2.649, 21.138], [7.119, 7.37, 18.935], [10.027, 1.25, 20.67], [3.125, 6.613, 20.753], [3.153, 1.886, 19.184], [10.128, 0.054, 24.476], [8.376, 4.152, 24.902], [4.875, 4.151, 24.91], [6.284, 7.821, 15.885], [8.379, 1.346, 24.851], [1.38, 9.406, 24.9], [4.949, 7.286, 21.225], [4.797, 10.273, 21.138], [6.705, 1.96, 19.065], [10.127, 9.082, 23.087], [8.376, 9.404, 24.902], [4.877, 6.595, 24.852], [3.129, 5.302, 24.478], [10.124, 1.305, 22.891], [3.13, 0.051, 24.479], [1.374, 6.596, 24.845], [6.478, 9.956, 19.438], [1.373, 1.347, 24.848], [7.972, 3.688, 19.361], [10.006, 6.342, 20.739], [10.136, 6.482, 13.32], [6.628, 0.052, 24.478], [3.13, 3.832, 23.087], [8.376, 2.716, 23.376], [3.029, 8.121, 19.427], [6.624, 3.833, 23.089], [3.129, 1.305, 22.896], [4.878, 9.403, 24.905], [8.282, 9.012, 19.464], [6.622, 6.556, 22.896], [8.447, 10.469, 20.946], [6.625, 9.084, 23.086], [10.412, 0.436, 15.684], [10.127, 6.554, 22.892], [8.376, 7.967, 23.376], [6.626, 5.301, 24.48], [1.183, 8.979, 19.536], [1.161, 5.447, 19.893], [6.454, 0.937, 20.87], [4.889, 2.321, 21.324], [3.312, 0.927, 20.903], [1.38, 4.154, 24.902], [3.129, 6.555, 22.894], [4.881, 1.346, 24.854], [9.614, 2.298, 18.834], [8.379, 6.593, 24.846], [6.267, 0.454, 17.712], [6.711, 6.395, 20.669], [10.128, 3.83, 23.087], [4.877, 7.965, 23.377], [1.379, 2.716, 23.375], [10.128, 5.302, 24.475], [2.108, 2.104, 15.613], [2.315, 3.593, 19.622], [8.016, 5.269, 14.485], [4.876, 2.715, 23.379], [6.626, 1.307, 22.894], [7.572, 4.084, 17.169], [7.976, 8.594, 12.346], [3.394, 8.39, 17.37], [5.055, 7.927, 14.107], [6.168, 6.13, 17.125], [6.366, 4.912, 19.357], [6.448, 6.545, 12.57], [4.127, 3.91, 16.418], [1.946, 9.508, 17.712], [6.51, 3.076, 14.849], [3.832, 2.436, 15.528], [4.787, 1.339, 16.618], [5.86, 4.576, 13.46], [10.329, 5.498, 15.996], [9.424, 3.774, 12.693], [9.248, 3.043, 15.292], [7.06, 3.904, 11.381], [8.403, 5.12, 20.901], [0.516, 5.473, 17.691], [9.762, 5.084, 14.194], [3.664, 3.697, 13.754], [4.237, 6.734, 17.716], [10.105, 10.316, 19.031], [1.496, 3.99, 17.732], [0.027, 1.653, 14.083], [1.52, 6.909, 17.571], [3.303, 8.254, 15.586], [4.752, 9.484, 17.567]]}, "structure_after_r2SCAN": {"cell_angstrom": [10.5, 10.5, 30.0], "elements": "O Si O Si O O O Si O O Si Si O O Si Si O Si O Si O O O O O O Si O O Si Si O Si O O O O O O O O O Si O Si Si Si Si O O O O O O O O Si Si O O O O Si Si O O Si O O O O Si O O Hf O Hf O O O O O O O Hf Hf O Hf O O O O O O O O O O O Hf O Hf O O O Hf Hf O Hf O Hf O O O O Hf O O O O O Hf Hf Hf O Hf O Hf O O O O O Hf Hf O Hf Hf Hf O Hf O Hf O O O W Ce Ce O O O O O W O Ce O O O O O W W O O O O Ce O O O", "tags": "1001101011100111000101100011100111001000000110010111100010001011001111101211211111111112221221112222222121112221222121212221111122212112222111221111111111111111111111111111", "positions_angstrom": [[5.027, 9.603, 12.76], [8.084, 5.656, 6.518], [2.458, 1.23, 7.715], [2.248, 1.671, 10.927], [3.995, 6.105, 9.882], [4.621, 7.228, 5.423], [2.47, 2.825, 9.8], [8.967, 0.831, 7.103], [0.873, 4.156, 13.982], [6.148, 8.088, 10.407], [7.261, 2.808, 15.763], [7.81, 8.662, 6.72], [7.625, 8.585, 8.353], [8.285, 6.633, 10.594], [2.978, 6.25, 11.188], [6.671, 9.282, 9.48], [8.011, 5.58, 8.147], [2.859, 3.557, 5.685], [8.404, 7.239, 6.191], [2.058, 3.89, 12.902], [5.014, 1.647, 7.161], [9.42, 4.433, 10.049], [1.112, 0.712, 10.361], [6.356, 9.006, 6.088], [0.539, 3.223, 7.883], [4.599, 8.04, 7.887], [4.664, 0.634, 12.538], [7.38, 10.352, 10.536], [5.101, 5.707, 14.819], [5.016, 5.669, 5.837], [3.93, 6.607, 8.313], [9.749, 9.506, 10.688], [1.239, 7.399, 9.142], [7.24, 1.273, 16.365], [9.648, 1.973, 6.154], [4.716, 5.544, 7.415], [3.751, 6.663, 12.516], [10.43, 6.488, 8.871], [6.643, 5.344, 5.753], [5.637, 10.237, 8.676], [2.336, 6.854, 8.071], [2.965, 3.714, 7.297], [6.07, 1.26, 8.308], [4.039, 1.228, 13.871], [7.192, 7.437, 11.492], [10.417, 3.417, 6.364], [4.815, 8.59, 6.357], [8.706, 3.598, 11.192], [9.85, 0.458, 8.397], [9.082, 0.48, 12.798], [5.974, 1.575, 12.149], [1.636, 2.397, 12.274], [1.791, 7.216, 10.655], [3.967, 4.629, 5.09], [7.546, 1.38, 7.661], [0.984, 8.976, 8.962], [8.563, 9.947, 11.681], [3.644, 0.997, 6.572], [3.87, 9.921, 6.142], [9.304, 4.615, 6.134], [2.216, 4.854, 11.622], [1.226, 3.705, 5.382], [9.026, 5.865, 9.388], [6.799, 2.179, 10.925], [8.76, 9.914, 6.315], [3.258, 1.998, 5.326], [0.155, 10.198, 9.562], [3.6, 0.893, 11.299], [5.943, 2.232, 9.574], [8.432, 2.065, 10.705], [7.576, 9.567, 17.372], [2.073, 2.758, 8.249], [7.665, 7.355, 21.061], [2.45, 8.709, 22.918], [8.962, 0.525, 17.252], [9.379, 7.444, 19.141], [0.698, 7.595, 23.203], [0.621, 7.283, 21.092], [7.708, 2.164, 20.991], [8.871, 4.926, 18.548], [0.743, -0.363, 20.703], [3.034, 4.503, 20.061], [0.614, 2.309, 20.982], [6.487, 7.021, 18.801], [9.389, 0.9, 20.545], [2.478, 6.299, 20.578], [2.468, 1.51, 19.042], [9.448, -0.318, 24.306], [7.697, 3.779, 24.732], [4.196, 3.779, 24.739], [5.712, 7.854, 15.91], [7.7, 0.973, 24.681], [0.7, 9.033, 24.73], [4.292, 6.945, 21.055], [4.194, 9.896, 20.965], [6.129, 1.622, 18.872], [9.447, 8.709, 22.916], [7.696, 9.031, 24.732], [4.197, 6.222, 24.682], [2.449, 4.929, 24.308], [9.445, 0.932, 22.721], [2.45, -0.322, 24.308], [0.695, 6.223, 24.675], [5.856, 9.617, 19.217], [0.694, 0.975, 24.678], [7.366, 3.351, 19.206], [9.322, 6.007, 20.588], [9.92, 6.468, 13.34], [5.948, -0.32, 24.308], [2.45, 3.459, 22.917], [7.696, 2.344, 23.206], [2.419, 7.915, 19.327], [5.944, 3.46, 22.918], [2.45, 0.932, 22.726], [4.198, 9.03, 24.735], [7.644, 8.685, 19.3], [5.942, 6.183, 22.726], [7.787, 10.113, 20.79], [5.945, 8.711, 22.916], [10.144, 0.4, 15.698], [9.447, 6.181, 22.722], [7.696, 7.595, 23.206], [5.946, 4.928, 24.31], [0.525, 8.638, 19.394], [0.525, 5.108, 19.75], [5.81, 0.595, 20.683], [4.217, 1.951, 21.13], [2.68, 0.512, 20.748], [0.7, 3.781, 24.732], [2.449, 6.182, 22.724], [4.201, 0.973, 24.684], [9.022, 1.989, 18.697], [7.699, 6.22, 24.676], [5.765, 0.121, 17.504], [6.049, 6.044, 20.526], [9.449, 3.457, 22.917], [4.198, 7.592, 23.207], [0.699, 2.343, 23.204], [9.449, 4.929, 24.305], [1.952, 2.081, 15.338], [1.693, 3.224, 19.503], [7.764, 5.035, 14.126], [4.197, 2.342, 23.208], [5.946, 0.934, 22.724], [7.083, 3.798, 17.033], [7.958, 8.599, 12.331], [2.768, 8.192, 17.251], [4.743, 7.891, 14.153], [5.522, 5.744, 17.086], [5.726, 4.577, 19.165], [6.364, 6.597, 12.55], [3.914, 3.895, 16.355], [1.234, 9.184, 17.542], [6.012, 2.984, 14.736], [3.692, 2.45, 15.349], [4.441, 1.267, 16.463], [5.641, 4.635, 13.224], [9.826, 5.295, 15.946], [9.44, 3.666, 12.602], [8.805, 2.845, 15.133], [7.042, 3.819, 11.382], [7.729, 4.767, 20.759], [-0.027, 5.18, 17.683], [9.538, 5.002, 14.097], [3.488, 3.735, 13.639], [3.704, 6.578, 17.65], [9.489, 10.002, 18.925], [0.934, 3.681, 17.599], [-0.115, 1.648, 14.137], [1.006, 6.6, 17.567], [2.762, 7.976, 15.477], [4.0, 9.433, 17.434]]}, "run_times": ["melt and quench of 2 cells with the learned potential PET-MAD, 64 runs (172 atoms): 3,196 to 5,453 s each on 4 vCPUs (AMD EPYC).", "r²SCAN relaxation, 128 runs (172 atoms): 432 to 8,788 s each on 16 vCPUs (AMD EPYC, Intel Xeon).", "HSE06 single point, 4 runs (172 atoms): 599 to 1,943 s each on 16 vCPUs (AMD EPYC, Intel Xeon)."]}